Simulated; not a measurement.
{"formula": "Er2Mn2O7", "space_group": "Fd-3m", "property": "magnetic ground state among collinear orders", "method": {"name": "r²SCAN+U (U = 1.7 eV on Mn)", "program": "our DFT code", "known_error": "On oxides and halides with a U in our tests, it told rightly whether a magnet has a net moment or is an antiferromagnet in 158 of 184, missed measured ordered moments by 0.3 μB on average, and gave an order to 10 of 11 that really have none. Its competing phases and elements may have used one too. Put on one zero, their energies agreed within 0.13 meV per atom in nine of ten, but about one magnetic run in fifty ended in another state."}, "notes": ["The moments are spins alone, and a site's is that within a sphere whose radius is about 0.4 of its atom's shortest bond.", "A label such as O2 counts that element's sites, in the structure's order.", "Er is calculated as trivalent, with its 4f electrons held in the core, so their moment and levels are left out. Its PAW file is pslibrary's, regenerated with an added f projector that was set by agreement with VASP.", "In our tests on oxides, the gap in r²SCAN with a U missed measured ones by 0.5 eV on average, and was about as often too wide as too narrow."], "caution": "Some of these results are doubtful; see the notes after them.", "values": {"magnetic_order_without_4f_moments": "ferromagnetic", "kind_of_order_is_decided_in_this_method": true, "net_moment_without_4f_moments_μB_per_formula_unit": 6.0, "magnetisation_without_4f_moments_T": 0.59, "site_moments_without_4f_moments_μB": {"Mn": 2.7, "O2": -0.03}, "list_of_orders": [{"order": "parallel spins", "energy_meV_per_magnetic_atom": 0}, {"order": "spins opposed in 1/4 of the Mn–Mn pairs at 3.48 Å and half at 6.03 Å", "energy_meV_per_magnetic_atom": 5.3}, {"order": "spins opposed in 1/3 of the Mn–Mn pairs at 3.48 Å and 2/3 at 6.03 Å", "energy_meV_per_magnetic_atom": 7.4}, {"order": "spins opposed in 2/3 of the Mn–Mn pairs at 3.48 Å and 2/3 at 6.03 Å", "energy_meV_per_magnetic_atom": 15.8}]}, "structure": {"origin_choice": 2, "cell": {"a": 9.847}, "sites": [["Er", "16c", 0, 0, 0], ["Mn", "16d", 0.5, 0.5, 0.5], ["O", "8a", 0.125, 0.125, 0.125], ["O", "48f", 0.4202, 0.125, 0.125]], "relaxed_in": "r²SCAN+U (U = 1.7 eV on Mn)", "starting_structure": "a measured one from the Crystallography Open Database"}, "ground_state": {"method": "r²SCAN+U", "program": "our DFT code", "energy_above_hull_meV_per_atom": 0}, "notes_on_the_results": {"notes": ["By their coarse meshes of k-points, the list's energies can be several meV off.", "This is the lowest state found from six collinear starts. The list's distances and energies, per Mn, are from rougher runs with fewer k-points, on the structure relaxed from parallel spins. With the two compared states relaxed and with the full k-points, the best other state lies 5.1 meV per Mn higher. The list leaves out further states, from +16.0 up."]}}